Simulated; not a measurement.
{"material": "amorphous Si₄₅Te₅₅", "nominal_atomic_percent": {"Si": 45.0, "Te": 55.0}, "how_its_cells_were_made": "A learned potential (a NEP) cooled 6 melts of about 100 atoms (starting temperature 1200 K) at 0.7 K/ps, under 0.3 GPa, and another, PET-MAD, annealed them. VASP, in r²SCAN+rVV10 without spin, then relaxed each glass's atoms and volume at 0 K. The melts were cooled under a load, which was chosen to bring six trial glasses near their measured densities. So fast a quench leaves more disorder than a real glass has, and the composition may really crystallise or unmix.", "cell": "Number 2 of 6. One cell's values scatter about the glass's.", "atoms_in_the_cell": {"Si": 45, "Te": 55}, "structure": {"method": "A learned potential's quench, last relaxed in r²SCAN+rVV10 by our DFT code.", "cubic_cell_side_angstrom": 14.936, "positions_angstrom": {"Si": [[11.25, 12.7, 5.45], [2.86, 4.01, 6.89], [9.43, 2.87, 6.6], [3.01, 9.51, 6.27], [11.21, 12.14, 7.73], [8.02, 14.61, 6.83], [0.3, 8.71, 9.22], [3.6, 11.64, 9.83], [3.32, 0.55, 9.8], [6.02, 5.48, 12.52], [6.06, 2.8, 8.24], [2.25, 13.45, 9.22], [14.14, 1.8, 3.76], [0.97, 0.41, 6.56], [8.72, 7.76, 12.37], [2.99, 12.54, 14.59], [2.27, 10.23, 11.13], [13.71, 14.58, 6.5], [4.57, 14.68, 11.67], [9.7, 14.51, 5.1], [14.73, 10.77, 0.61], [11.72, 1.28, 12.39], [8.44, 6.83, 14.54], [8.09, 11.0, 5.65], [13.11, 1.84, 0.25], [11.67, 8.77, 10.92], [12.85, 1.62, 5.68], [8.38, 13.67, 3.3], [1.15, 9.07, 14.69], [14.54, 4.01, 2.97], [9.25, 1.18, 8.22], [12.64, 13.9, 8.46], [5.63, 0.12, 0.46], [10.86, 5.34, 4.31], [14.93, 10.54, 10.69], [6.56, 7.16, 0.94], [1.13, 8.66, 3.48], [11.22, 0.6, 9.42], [10.61, 1.75, 4.96], [9.87, 7.26, 3.34], [1.22, 2.43, 7.73], [7.61, 7.74, 3.75], [1.62, 6.76, 4.98], [10.07, 11.02, 4.37], [13.43, 9.64, 12.26]], "Te": [[13.4, 7.06, 9.55], [6.6, 9.37, 2.12], [1.19, 5.94, 7.39], [4.67, 0.77, 7.67], [6.51, 5.57, 2.94], [10.35, 3.29, 2.94], [4.12, 3.91, 11.97], [6.41, 12.44, 4.48], [10.61, 7.16, 0.89], [7.81, 2.37, 9.99], [8.0, 4.46, 13.71], [2.1, 7.47, 1.44], [14.72, 3.75, 0.49], [14.66, 7.65, 13.24], [7.02, 3.11, 5.88], [13.83, 3.44, 7.16], [13.89, 0.4, 13.3], [12.7, 11.21, 14.09], [10.81, 2.47, 14.39], [4.07, 3.83, 0.06], [12.21, 2.7, 10.38], [6.46, 0.73, 13.08], [0.56, 9.67, 6.9], [2.54, 10.72, 4.07], [2.4, 14.23, 12.86], [13.68, 12.68, 4.83], [10.32, 14.32, 11.47], [5.65, 12.5, 11.02], [14.66, 13.13, 10.2], [1.28, 2.0, 10.27], [13.82, 9.59, 2.63], [1.53, 0.9, 4.16], [4.72, 6.88, 14.19], [2.29, 13.22, 6.75], [4.05, 7.38, 5.39], [10.84, 6.52, 11.82], [1.98, 4.62, 3.65], [11.2, 8.84, 4.81], [9.48, 10.07, 11.76], [4.74, 10.56, 7.84], [3.22, 10.19, 13.54], [11.98, 9.81, 8.43], [1.09, 12.84, 1.25], [8.63, 12.29, 8.0], [9.74, 11.92, 2.03], [4.49, 4.67, 8.88], [6.84, 7.08, 10.76], [12.95, 0.27, 2.18], [10.44, 5.18, 6.82], [7.62, 0.72, 1.95], [13.3, 5.99, 3.92], [7.36, 8.62, 6.17], [2.52, 7.92, 10.17], [3.52, 1.3, 1.07], [5.25, 12.58, 0.75]]}}, "density": {"method": "The volume that VASP's r²SCAN+rVV10 gave after the learned potential's quench.", "known_error": "It was about 4% under the measured density in 32 chalcogenide glasses and films.", "g_per_cm3": 4.13}, "thermal_conductivity": {"method": "Calculated by the harmonic theory of Allen and Feldman, in r²SCAN+rVV10 without spin, by our plane-wave PAW DFT code. That relaxed the cell's atoms again at its volume, to 0.003 eV/Å, and found its force constants by perturbation theory, at 300 eV and Γ. They were interpolated to 4×4×4 wavevectors, with the long-ranged forces of the Born charges. A mode's diffusivity sums its couplings to the others by the heat flux, and we gave that sum's delta function a Gaussian's standard deviation of 0.41 meV, which is four spacings of the lower half of the modes. The modes have Bose–Einstein statistics, and the structure is frozen at every temperature. Anharmonicity, the long free paths of sound waves, any electrons' heat and a film's interfaces are left out.", "known_error": "It usually reads low, and it failed its check on changes. For about 35 chalcogenide glasses and films at room temperature, it gave a median of about 0.75 of the measured value, and 0.6 to 1.15 for eight in ten. Most bulk selenides read about 0.7, as did Ge₂Sb₂Te₅, the best-measured film, while one laboratory's films and two Te-rich glasses mostly read high. It followed the changes among bulk Ge–Ga–Se glasses, but among like tellurides it did worse than assuming none. Other temperatures are unchecked, and many such glasses soften or crystallise below 600 K.", "at_300_k_w_per_m_k": 0.129, "along_x_y_and_z_at_300_k_w_per_m_k": [0.114, 0.122, 0.151], "by_temperature_w_per_m_k": {"100 K": 0.111, "150 K": 0.12, "200 K": 0.124, "250 K": 0.127, "300 K": 0.129, "400 K": 0.131, "500 K": 0.132, "600 K": 0.132}}, "dielectric_response": {"method": "Perturbation theory in r²SCAN+rVV10 by our DFT code, on one shifted k-point, with the ions' part from the harmonic modes at Γ. One soft mode can dominate that part in a cell.", "known_error": "These weren't checked against measurements, and defect levels in a quenched cell's gap can inflate them. In 99 chalcogenide cells the electronic constant was a median 6% above that of a method in VASP, and the static one 9%. In this cell, the program warned that the k-points may be too few for this response.", "electronic_dielectric_constant": 9.4, "static_dielectric_constant": 11.9, "mean_born_charges_e": {"Si": 1.24, "Te": -1.02}}, "run_times": ["r²SCAN+rVV10 relaxation, perturbation theory with a field and Allen–Feldman sums in our DFT code (100 atoms): 925 s on 16 vCPUs (AMD EPYC)."]}